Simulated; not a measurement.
{"formula": "La4Ni2Zn3", "space_group": "C2/m", "property": "plasma frequency and Fermi velocity", "method": {"name": "r²SCAN", "program": "The DFT code and BoltzTraP2 26.3.1", "known_error": "In our tests on 28 metals, its plasma frequencies missed the measured ones by 13% in the median and were mostly too high, most of all in the magnets Fe and FeSn, at 1.7 and 2.6 times the measured."}, "notes": ["BoltzTraP2 interpolated the bands from 2130 irreducible k-points. The sums over the Fermi surface are at 300 K, without spin–orbit coupling. The plasma frequency is Drude's, unscreened. All electrons are taken to have one mean free path λ, which isn't calculated. Correlations that make electrons heavier are left out."], "caution": "The crystal's structure or ground state is in some doubt; see the notes after the results.", "values": {"plasma_frequency_eV": 2.73, "rms_fermi_velocity_1e5_m_per_s": 2.91, "resistivity_times_mean_free_path_1e-16_ohm_m2": 20.8, "lowest_plasma_frequency_eV": 2.64, "highest_plasma_frequency_eV": 2.8, "resistivity_times_mean_free_path_along_best_axis_1e-16_ohm_m2": 19.6, "resistivity_times_mean_free_path_along_worst_axis_1e-16_ohm_m2": 22.1}, "structure": {"cell": {"a": 14.795, "b": 4.368, "c": 6.747, "beta": 107.75}, "sites": [["La", "4i", 0.2315, 0, 0.1939], ["La", "4i", 0.4257, 0, 0.6473], ["Ni", "4i", 0.3926, 0, 0.0681], ["Zn", "2a", 0, 0, 0], ["Zn", "4i", 0.0897, 0, 0.7205]], "relaxed_in": "r²SCAN", "starting_structure": "a calculated one from the Alexandria database"}, "ground_state": {"method": "r²SCAN", "program": "dft", "energy_above_hull_meV_per_atom": 39, "magnetic_order": "none"}, "notes_on_the_results": {"notes": ["The plasma frequency is 2.80 eV along b, 2.75 at 13° from [10−1] and 2.64 at 29° from [101], with a root mean square of 2.73. On their own k-mesh, these sums have 0.78 states per eV and atom at the Fermi level.", "The resistivity times λ is 19.6 × 10⁻¹⁶ Ω m² at 25° from [10−1], 20.9 along b and 22.1 at 17° from [101], with a harmonic mean of 20.8.", "The remaining notes are on the crystal's structure and ground state.", "Another structure of this formula, one built by analogy with a form of Nd₄Ni₂Zn₃, in space group P2/m, lies 37 meV per atom below the crystal."]}, "run_times": {"this_property": ["r²SCAN single point with band energies, 8 runs (9 atoms, 225 k-points): from 16 s (bands at 109 k-points) to 54 s (bands at 1,065 k-points) on 16 vCPUs, summing to 3.7 min.", "BoltzTraP2, band interpolation and Boltzmann transport, 4 runs (9 atoms, 6 bands): from 4 s (109 irreducible k-points) to 25 s (2,130 irreducible k-points) on 4 vCPUs (AMD EPYC), summing to 39 s.", "Together these used 62 vCPU-minutes."]}}